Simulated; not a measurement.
{"formula": "CrRh2Pt", "space_group": "I-4m2", "property": "orbital make-up of the electronic states", "method": {"name": "r²SCAN, with Löwdin's projections of the states", "program": "our DFT code", "known_error": "In our tests on 61 crystals, our DFT code and VASP agreed within 0.05 eV on a centre and 1 point on a share nine times in ten, but another choice of orbitals often changes a share by 10 to 60% of itself, and typically moves a centre by 0.1 eV, or by 0.3 for an early metal's d and 0.7 for a metal's p."}, "notes": ["Our DFT code projects the states on free atoms' orbitals, made orthogonal by Löwdin's method, and our own script averages over energy, so counts and shares are approximate.", "A shell's centre is the mean energy of the middle 80% of its filled states, over all its element's atoms, and its marks are the means around their 10% and 90% points. Its count includes its share of the bonds, so a formally empty shell has one too.", "Energies are from the Fermi level, and states are counted down to −12 eV, or −17 for Cr 3d. A shell may have gaps between its marks, so its centre is a mean and needn't be a level. Weight in a distant band can pull a mark far out, and the centre too.", "Densities of states are of both spins, and are converged to about 5%, except beside narrow peaks and in dips. Those at the Fermi level are averaged over about 0.1 eV, so beside a steep edge they take in its tail.", "The rest of the states lies in shells that aren't named, such as most elements' outer s, or in no orbital, as between the atoms. Most metals' empty p shells aren't projected on, so their neighbours' counts and shares take in part of that weight.", "These states are calculated without spin–orbit coupling, which would split Pt 5d.", "The remaining notes are on the crystal's structure and ground state.", "r²SCAN puts the magnetic metals Cr, Fe and Co too low in energy beside many of their compounds, so one that has been made can seem unstable, most of all where that element is among its competing phases.", "r²SCAN can give a metal moments that are too large, or that the real one lacks, and can choose the wrong order."], "caution": "The crystal's structure or ground state is in some doubt; see the notes after the results.", "values": {"filled_shells": {"Cr 3d": {"electrons_per_atom": 4.9, "centre_eV": -2.11, "lower_mark_eV": -5.1, "upper_mark_eV": -0.5}, "Rh 4d": {"electrons_per_atom": 8.2, "centre_eV": -2.91, "lower_mark_eV": -5.5, "upper_mark_eV": -0.7}, "Pt 5d": {"electrons_per_atom": 8.8, "centre_eV": -4.03, "lower_mark_eV": -5.7, "upper_mark_eV": -1.3}}, "states_at_the_fermi_level_per_eV_per_atom": 1.25, "mean_states_per_eV_per_atom_in_ranges_from_the_fermi_level": {"−1.5 to 0 eV": 1.24, "−0.3 to 0 eV": 1.13, "0 to 0.3 eV": 1.18, "0 to 1.5 eV": 0.78}, "shares_at_the_fermi_level_percent": {"Rh 4d": 58, "Cr 3d": 21, "Pt 5d": 15, "the rest": 6}, "states_at_the_fermi_level_per_eV_per_atom_of_its_element": {"Cr 3d": 1.06, "Rh 4d": 1.45, "Pt 5d": 0.75}}, "structure": {"cell": {"a": 3.814, "c": 7.7}, "sites": [["Cr", "2a", 0, 0, 0], ["Rh", "2b", 0, 0, 0.5], ["Rh", "2c", 0, 0.5, 0.25], ["Pt", "2d", 0, 0.5, 0.75]], "relaxed_in": "r²SCAN", "starting_structure": "a calculated one from the Alexandria database"}, "ground_state": {"method": "r²SCAN", "program": "our DFT code", "energy_above_hull_meV_per_atom": 44, "magnetic_order": "antiferromagnetic"}, "notes_on_the_results": {"notes": ["Within 1.5 eV of the Fermi level the density of states, per eV and atom and averaged over about 0.1 eV, is highest (1.62) at the lower end of that range. Within 1.5 eV of the Fermi level it is lowest (0.23) at +1.40 eV.", "The remaining notes are on the crystal's structure and ground state.", "Another structure of this formula, one from Alexandria in space group P4/mmm, lies 42 meV per atom below the crystal."]}, "run_times": {"this_property": ["Our DFT code, r²SCAN single point with density of states (8 atoms, 405 k-points, 2,601-point k-mesh for the density of states, spin-polarised): 48 s on 16 vCPUs (Intel Xeon)."]}}